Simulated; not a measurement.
{"formula": "SiO2", "space_group": "Cc", "property": "point defect", "of": {"defect": "F on O's site", "site": ["O", "4a", 0.4402, 0.4433, 0.0183]}, "method": {"name": "DD-RSH-CAM supercell at one k-point, with the atoms held where r²SCAN left them after a search in PBEsol, and corrected for its size", "program": "VASP 6.6.1, with our DFT code for the band gap and the permittivities, and pydefect 0.10.1 for the correction", "known_error": "Seventeen donors' levels were 0.19 eV from measured ones on average, but the six deeper than 0.1 eV were 0.4 off and the worst 1.7."}, "notes": ["Only the nearest neighbours are listed, so longer bonds may be left out.", "In our tests on nine oxides of Zn, Cd or main-group metals, DD-RSH-CAM's gap was always wider than the measured one, by 0.7 eV on average. So this gap may be too wide, and levels may lie nearer one edge or both than is given.", "The remaining notes are on the crystal's structure and ground state.", "The gap in r²SCAN is typically 20 to 30% too narrow, by our tests."], "caution": "Some of these results are doubtful; see the notes after them.", "structure": {"cell": {"a": 5.053, "b": 8.613, "c": 8.282, "beta": 91.94}, "sites": [["Si", "4a", 0, 0.1262, 0], ["Si", "4a", 0.0026, 0.2096, 0.6257], ["O", "4a", 0.2995, 0.1562, 0.0661], ["O", "4a", 0.301, 0.2705, 0.6041], ["O", "4a", 0.4402, 0.4433, 0.0183], ["O", "4a", 0.4624, 0.328, 0.313]], "relaxed_in": "r²SCAN", "starting_structure": "a calculated one from the Materials Project"}, "values": {"host_band_gap_eV": 11.05, "stable_charges": [1, 0, -1], "transition_levels": [{"charges": "+1/0", "above_valence_band_eV": 7.53, "below_conduction_band_eV": 3.52}, {"charges": "0/-1", "above_valence_band_eV": 7.79, "below_conduction_band_eV": 3.26}]}, "ground_state": {"method": "r²SCAN", "program": "our DFT code", "energy_above_hull_meV_per_atom": 8, "magnetic_order": "none"}, "notes_on_the_results": {"notes": ["Charges from +1 to −1 were calculated, in a supercell of 48 atoms whose images lie 9.6 Å apart. There, at one mean-value k-point, away from Γ, VASP relaxed 13 defect structures with PBEsol, and then, with r²SCAN, the best at each charge that the defect held. A relaxation stops, often at its first step in the second functional, once it is predicted to gain under 4 meV more in the first or 8 meV in the second, and that gain is counted. One that runs out of steps may have up to 50 meV left. The size correction (after Kumagai and Oba) uses a static permittivity of 3.7 to 3.9 by axis. Of three sites it is on the one that is lowest at a charge of +1, by 0.05 and 0.06 eV in PBEsol. Its other charges were started only there, and on another site its levels may differ. Of the four sites that O has, only three were calculated.", "VASP then ran DD-RSH-CAM on three of the defect's structures and on the perfect cell, with the atoms held. Those are the states that were stable in r²SCAN or might become so, and the hybrid hasn't tested any other charge. The valence-band top is the perfect cell's highest level, moved by r²SCAN's step from its k-point to the true top, and the gap of 11.1 eV is DD-RSH-CAM's by our DFT code. DD-RSH-CAM's share of exact exchange falls from 100% at short range to 47% at long range, which is the inverse of the crystal's electronic permittivity, and is half way between at 0.4 Å.", "As the Fermi level rises through the gap, the defect's charge goes from +1 to 0, then −1. (+1/0) lies 7.53 eV above the valence-band top and 3.52 eV below the conduction-band bottom. (0/−1) lies 7.79 eV above the valence-band top and 3.26 eV below the conduction-band bottom.", "Counting from the valence-band top, the study from r²SCAN's energies, in HSE06's gap of 7.5 eV, has (+1/0) at 4.82 eV; (0/−1) at 5.08 eV. That puts (+1/0) 2.67 eV and (0/−1) 2.41 eV below HSE06's conduction-band bottom.", "At a charge of +1, it has 2 Si at 1.75 Å, where O had 2 Si at 1.61 Å. At a charge of 0, with one unpaired electron and 58% of the atoms' spin on one Si, it has 1 Si at 1.58 Å, where O had 2 Si at 1.61 Å (of which 1 Si is now 3.03 Å away), and lies 0.3 Å off the site, and one Si atom has moved 1.2 Å away from the defect's site. At a charge of −1, it has 1 Si at 1.72 Å, where O had 2 Si at 1.61 Å (of which 1 Si is now 2.82 Å away), and lies 1.7 Å off the site.", "At a charge of 0, DD-RSH-CAM leaves a force of 1.2 eV/Å, net of any in the perfect cell, on an atom, so that state might gain up to some tenths of an eV by relaxing.", "At a charge of 0 and −1 at least one starting structure didn't settle, or rearranged the whole cell, and is left out.", "The remaining notes are on the crystal's structure and ground state.", "The crystal lies 8 meV per atom above another structure of this formula, a measured one (COD 9005017) in space group P3_221."]}, "run_times": {"this_property": ["Our DFT code, r²SCAN DFPT permittivity and Born charges with their ground state (12 atoms, 48 k-points, further k-points of its own for the field's response): 12 s on 16 vCPUs (AMD EPYC).", "Our DFT code, RPA@r²SCAN dielectric matrix at one q-point with its ground state (12 atoms, 3 k-points, 751 empty bands, 150 eV screening cutoff): 13 s on 16 vCPUs (AMD EPYC).", "Our DFT code, DD-RSH-CAM single point (12 atoms, 30 k-points): 33 s on 16 vCPUs (AMD EPYC).", "Our DFT code, DD-RSH-CAM's screened stand-in single point with band energies (12 atoms, 30 k-points, bands at 1 k-point): 47 s on 16 vCPUs (AMD EPYC).", "Our DFT code, r²SCAN single point (12 atoms, 48 k-points): 7 s on 4 vCPUs (AMD EPYC).", "Our DFT code, HSE06 single point with band energies (12 atoms, 30 k-points, bands at 1 k-point): 33 s on 16 vCPUs (AMD EPYC).", "Our DFT code, r²SCAN single point with band energies (12 atoms, 108 k-points, bands at 4 k-points): 13 s on 4 vCPUs (AMD EPYC).", "Our DFT code, r²SCAN DFPT Γ-point phonons, permittivity and Born charges with their ground state (12 atoms, 48 k-points, further k-points of its own for the field's response): 19 s on 16 vCPUs (AMD EPYC).", "pydefect, finite-size charge corrections, 14 runs: 2 to 3 s each on 4 vCPUs, summing to 35 s.", "Its runs, timed or not, include those on the perfect crystal, and the semilocal search for the defect's structures."]}}